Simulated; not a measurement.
{"formula": "Sc6Co7Al16", "space_group": "Fm-3m", "property": "optical response and colour of a metal", "method": {"name": "r²SCAN", "program": "dft", "known_error": "In our tests on 21 metals, its reflectance near 633 nm missed the measured one by 4 percentage points in the median, but by 19 to 28 in copper, TiN and AuAl₂, and in an earlier test by 38 in VN."}, "notes": ["The spectrum is that of independent particles, without local fields or spin–orbit coupling. The free electrons' damping isn't calculated, but taken as 0.1 eV. The transitions between bands are smeared by 0.1 eV, and their lifetimes, which would smooth peaks and dips, are left out.", "A reflectance is a flat surface's at normal incidence, and the colour is that of its mirror reflection in daylight. They and ε are means over polarisations. The film is free-standing and has that mean ε, and the sunlight is AM1.5G. The sphere is far smaller than the wavelength, and a value for a range is a mean over photon energy. The dip is the lowest clear local minimum from 390 to 750 nm, and its place is only rough.", "The lowest plasmon is taken as the first energy at which ε₁ rises through zero with an ε₂ under 2, or under 5 if that zero is sharp. The strongest peak of energy loss can lie far higher. Over 8 eV ε₁ often grazes zero, so the plasmon can be many eV wide, and another zero could have counted. Its energy hasn't been tested against measurement."], "values": {"unscreened_plasma_energy_of_free_electrons_eV": 2.12, "lowest_plasmon_eV": 16.82, "interband_onset_eV": null, "reflectance_percent": {"450 nm": 49, "550 nm": 46, "633 nm": 47, "650 nm": 47}, "permittivity_at_633_nm": {"ε1": 5.0, "ε2": 17}, "dip_in_reflectance": {"wavelength_nm": 540, "reflectance_percent": 46}, "interband_ε2": {"0.5 eV": 50, "0.75 eV": 69, "1 eV": 34, "1.25 eV": 29, "1.5 eV": 18, "2 eV": 17, "3 eV": 13, "5 eV": 12}, "colour_CIELAB": {"L*": 74, "a*": 0, "b*": -2, "C*": 2}, "sunlight_absorbed_by_an_opaque_piece_percent": 47, "daylight_through_a_10_nm_film_percent": 26, "absorption_of_a_small_sphere_in_water_um2_per_um3": {"400 to 700 nm": 15, "700 to 1350 nm": 6.3}, "mean_interband_ε2_from_800_to_2500_nm": 40}, "structure": {"cell": {"a": 11.983}, "sites": [["Sc", "24e", 0.2936, 0, 0], ["Co", "4a", 0, 0, 0], ["Co", "24d", 0, 0.25, 0.25], ["Al", "32f", 0.1189, 0.1189, 0.1189], ["Al", "32f", 0.3327, 0.3327, 0.3327]], "relaxed_in": "r²SCAN", "starting_structure": "a guess, made by putting other elements into another crystal's structure, and relaxing or resizing it with learned potentials"}, "ground_state": {"method": "r²SCAN", "program": "dft", "energy_above_hull_meV_per_atom": 0, "magnetic_order": "none"}, "notes_on_the_results": {"notes": ["The mean ε₁ first rises through zero at 0.30 eV, but with an ε₂ of 73 that is too damped to count as a plasmon. The lowest zero that is sharp, or has little loss, is the plasmon at 16.82 eV.", "Up to 8 eV, the mean ε₂ of the transitions between bands has a local peak of 69 at 0.7 eV. It is already over 1 at 0.3 eV, the lowest energy that is looked at, so no onset is given. A clear window, in which it stays under 1 just above the plasmon, is looked for only where the plasmon lies under 5 eV.", "The absorption of a small sphere of it in water has no strong, clear peak between 0.5 and 5 eV, but rises to 44 μm² per μm³ by 5 eV. The sphere's plasmon needs ε₁ near −3.5 and a small ε₂."]}, "run_times": {"this_property": ["r²SCAN single point with independent-particle optics (29 atoms, 5×5×5 k-mesh, 314 bands, k·p interpolation between the k-points): 1.9 min on 4 vCPUs (AMD EPYC)."]}}